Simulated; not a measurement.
{"material": "YPd₃ on Si(111)", "family": "metallic compounds on silicon and germanium", "design": {"semiconductor": "Si", "face": "(111)", "contact": "YPd3"}, "name": "YPd₃ on Si(111)", "semiconductor": "Si", "semiconductor_face": "(111)", "contact": "YPd3", "contact_structure": "relaxed from COD 1522384", "contact_space_group": "Pm-3m", "spin": "none, so any magnetic order is left out", "terminating_element": null, "segregated_element": null, "method": "Periodic cells of alternating semiconductor and contact, each with two interfaces and its own orientation of the contact, which takes the strain. The learned potential PET-MAD chose each cell's endings and arrangement. Our DFT code then relaxed all but the semiconductor's middle in r²SCAN (PAW, 480 eV). A barrier joins r²SCAN's Fermi level to the bulk's HSE06 band edges through the electrostatic potential in that middle, with spin–orbit coupling in the valence edge. It and the interface energy are means of the cell's two interfaces. The interface energy is against the bulk semiconductor and the strained contact, whose strain energy is the learned potential's, at the chemical potentials given, which are in the middle of any range that is left free, and against the pure element for any added atoms. That with no reservoir has each cell at the potentials that favour it least, of those that the two crystals allow. A relaxation has settled once its forces are under 0.12 eV/Å and the next step promises under 0.03 eV, or once they are under 0.35 eV/Å and two steps have gained under 0.03 eV.", "check_against_measurements": {"summary": "This method failed its comparison with measurements on such contacts. Against published barriers of 12 compound contacts on Si and Ge, half of them sputtered nitrides and most with one reading, it was 0.30 eV off (root mean square). The difference between two contacts was 0.36 eV off, which is worse than the 0.26 eV of predicting none, and had the right sign in only 7 of 18 pairs that differ by 0.2 eV or more. Three of the nitrides, including the worst miss, had an amorphous layer at the interface, which the calculation lacks, but it fails without them too. SiGe and interface energies are unchecked. So these values are this method's, and aren't known to be a real contact's.", "properties": {}}, "notes": ["every interface is clean and at 0 K; the search lets the outer 3 to 4 Å of each crystal mix, which for a reactive metal can take up most or all of the contact, as that may be only 11 Å thick", "the search is short and can miss the lowest arrangement, and the barriers have no image lowering or band bending", "the k-mesh is shifted to leave out the zone's centre, so states at a band's very edge aren't sampled; a negative barrier means that the Fermi level lies in the band, and its size is rough", "VASP supplied the band edges' small steps from the k-mesh to the true extrema, and the spin–orbit shift"], "caution": "Some of these results are doubtful; see the notes after them.", "electron_barrier_eV": 0.55, "hole_barrier_eV": 0.57, "hse06_band_gap_eV": 1.12, "interface_energy_J_per_m2": 0.39, "interface_energy_with_no_reservoir_J_per_m2": 0.43, "values_are": "means over the cells", "cells_without_a_result": 0, "barrier_standard_error_eV": 0.11, "barrier_standard_error_is": "from the difference between a cell's two interfaces", "chemical_potentials_against_the_elements_eV": {"Si": 0.0, "Y": -1.81, "Pd": -0.6}, "cells": [{"contact_face": "(111)", "contact_strains_percent": [1.5, 1.5], "area_angstrom2": 89.7, "formula": "Pd56Si97Y19", "electron_barrier_eV": 0.5, "hole_barrier_eV": 0.62, "interface_energy_J_per_m2": 0.33, "rough_electron_barriers_at_the_semiconductors_upper_and_lower_faces_from_the_field_in_its_middle_eV": [0.23, 0.76], "depth_of_the_deepest_atom_whose_bonding_differs_from_the_bulks_angstrom": 4.0, "k_mesh": [4, 4, 1], "largest_force_eV_per_angstrom": 0.084, "relaxation_settled": true, "thickest_mixed_layer_angstrom": 2.6, "contact_atoms": 75, "contact_atoms_over_3.6_angstrom_from_the_semiconductors": 41, "structure_from_the_learned_potential": {"lattice_angstrom": [[-1.923, 9.993, 0.0], [-7.693, -6.662, 0.0], [-2.762, -0.326, 36.263]], "species": ["Pd", "Pd", "Pd", "Y", "Pd", "Y", "Pd", "Pd", "Pd", "Pd", "Y", "Pd", "Si", "Si", "Pd", "Pd", "Pd", "Pd", "Pd", "Y", "Y", "Y", "Pd", "Pd", "Si", "Si", "Si", "Si", "Pd", "Pd", "Pd", "Si", "Si", "Si", "Si", "Si", "Si", "Si", "Si", "Si", "Si", "Si", "Si", "Si", "Si", "Si", "Si", "Si", "Si", "Si", "Si", "Si", "Si", "Si", "Si", "Si", "Si", "Si", "Si", "Si", "Si", "Si", "Si", "Si", "Si", "Si", "Si", "Si", "Si", "Si", "Si", "Si", "Si", "Si", "Si", "Si", "Si", "Si", "Si", "Si", "Si", "Si", "Si", "Si", "Si", "Si", "Si", "Si", "Si", "Si", "Si", "Si", "Si", "Si", "Si", "Si", "Si", "Si", "Si", "Si", "Si", "Si", "Si", "Si", "Si", "Si", "Si", "Si", "Si", "Si", "Si", "Si", "Si", "Si", "Si", "Pd", "Y", "Si", "Si", "Si", "Si", "Si", "Si", "Si", "Pd", "Pd", "Pd", "Pd", "Y", "Y", "Pd", "Pd", "Pd", "Pd", "Pd", "Y", "Pd", "Pd", "Pd", "Pd", "Pd", "Pd", "Pd", "Y", "Pd", "Pd", "Y", "Y", "Pd", "Pd", "Pd", "Y", "Y", "Y", "Pd", "Pd", "Pd", "Pd", "Pd", "Pd", "Pd", "Pd", "Pd", "Y", "Y", "Y", "Pd", "Pd", "Pd", "Pd", "Pd", "Pd"], "cartesian_positions_angstrom": [[-4.272, 5.525, -14.548], [-2.31, 3.177, -14.519], [-5.235, 2.594, -14.481], [-1.43, 5.906, -14.369], [-7.221, -2.977, -14.386], [-7.047, 4.816, -14.4], [-6.193, -0.092, -14.378], [-4.207, -2.376, -14.385], [-0.436, 1.014, -14.351], [-8.025, 2.056, -14.345], [-3.298, 0.474, -14.338], [-3.361, 8.151, -14.296], [-6.741, -1.517, -12.493], [-1.795, 8.26, -12.449], [-3.965, 3.88, -12.474], [-5.485, -3.511, -12.155], [-4.498, -0.84, -12.073], [-8.519, 3.756, -12.066], [-1.72, -0.195, -11.917], [-1.188, 2.916, -11.919], [-6.316, 1.628, -11.93], [-4.455, 6.714, -11.824], [-8.512, -0.354, -11.431], [-6.123, 4.224, -10.65], [-3.529, 0.641, -10.515], [-4.033, 2.982, -10.354], [-6.234, -4.511, -10.236], [-0.44, 0.636, -10.135], [-6.973, -2.125, -10.033], [-2.604, 4.78, -9.976], [-2.156, 8.164, -9.935], [-7.72, -0.048, -8.584], [-3.81, 6.641, -8.492], [-5.751, 3.312, -8.37], [-3.862, -0.006, -8.269], [-1.946, 3.298, -8.218], [-5.802, -3.361, -8.153], [-1.948, 9.892, -7.983], [-3.787, -2.263, -7.55], [-5.835, 1.075, -7.536], [-3.87, 4.463, -7.477], [-7.668, 4.385, -7.433], [-7.741, -2.196, -7.477], [-1.912, 7.584, -7.451], [-1.973, 1.087, -7.422], [-7.693, -2.221, -5.104], [-1.923, 7.773, -5.104], [-5.77, 1.11, -5.104], [-7.693, 4.442, -5.104], [-1.923, 1.11, -5.104], [-3.846, 4.442, -5.104], [-3.846, -2.221, -5.104], [-5.77, -1.11, -4.318], [-7.693, 2.221, -4.318], [-3.846, 2.221, -4.318], [-5.77, 5.552, -4.318], [-7.693, -4.442, -4.318], [-1.923, 5.552, -4.318], [-1.923, -1.11, -4.318], [-5.77, -1.11, -1.963], [-7.693, 2.221, -1.963], [-3.846, 2.221, -1.963], [-5.77, 5.552, -1.963], [-7.693, -4.442, -1.963], [-1.923, 5.552, -1.963], [-1.923, -1.11, -1.963], [-3.846, 0.0, -1.178], [-5.77, 3.331, -1.178], [-1.923, 3.331, -1.178], [-3.846, 6.662, -1.178], [-5.77, -3.331, -1.178], [-7.693, 0.0, -1.178], [-1.923, 9.993, -1.178], [-3.846, 0.0, 1.178], [-5.77, 3.331, 1.178], [-1.923, 3.331, 1.178], [-3.846, 6.662, 1.178], [-5.77, -3.331, 1.178], [-7.693, 0.0, 1.178], [-1.923, 9.993, 1.178], [-1.923, 1.11, 1.963], [-3.846, 4.442, 1.963], [-7.693, -2.221, 1.963], [-1.923, 7.773, 1.963], [-3.846, -2.221, 1.963], [-5.77, 1.11, 1.963], [-7.693, 4.442, 1.963], [-1.923, 1.11, 4.318], [-3.846, 4.442, 4.318], [-7.693, -2.221, 4.318], [-1.923, 7.773, 4.318], [-3.846, -2.221, 4.318], [-5.77, 1.11, 4.318], [-7.693, 4.442, 4.318], [-7.693, -4.442, 5.104], [-1.923, 5.552, 5.104], [-5.77, -1.11, 5.104], [-7.693, 2.221, 5.104], [-1.923, -1.11, 5.104], [-3.846, 2.221, 5.104], [-5.77, 5.552, 5.104], [-5.738, -1.115, 7.409], [-7.658, -4.312, 7.423], [-3.848, 2.205, 7.406], [-1.972, 5.605, 7.444], [-5.78, 5.53, 7.496], [-7.703, 2.303, 7.548], [-1.933, -1.068, 7.562], [-1.934, 3.343, 8.164], [-7.668, -0.021, 8.175], [-5.734, -3.293, 8.308], [-3.901, 0.014, 8.294], [-5.705, 3.301, 8.337], [-7.756, -6.411, 8.367], [-3.901, 6.642, 8.359], [-1.811, 5.089, 10.005], [-1.769, 8.076, 10.12], [-4.747, 2.564, 10.403], [-2.39, 2.738, 10.422], [-4.884, 0.154, 10.442], [-7.211, -0.439, 10.5], [-5.631, -3.321, 10.653], [-4.098, 6.176, 10.731], [-0.465, 0.99, 10.799], [-3.837, 4.141, 12.055], [-5.702, -1.478, 12.141], [-5.871, 6.269, 12.282], [-6.777, -4.418, 12.338], [-6.745, 3.476, 12.5], [-2.782, -1.027, 12.467], [-7.712, 0.748, 12.519], [-4.697, 1.323, 12.554], [-2.718, 6.808, 12.552], [-1.977, 1.798, 12.575], [-1.886, 9.471, 12.594], [-0.871, 4.511, 12.624], [-4.13, -2.114, 14.734], [-7.021, 5.105, 14.779], [-5.102, 2.903, 14.8], [-6.966, -2.686, 14.798], [-3.166, 0.618, 14.838], [-7.951, 2.337, 14.851], [-2.241, 3.448, 14.844], [-4.152, 5.64, 14.822], [-3.188, 8.42, 14.861], [-1.233, 6.194, 14.875], [-6.04, 0.093, 14.86], [-0.298, 1.214, 14.941], [-8.285, 3.996, 17.165], [-2.537, 5.105, 17.176], [-4.442, -0.475, 17.167], [-3.489, 2.312, 17.189], [-5.394, -3.219, 17.173], [-1.565, 7.86, 17.202], [-1.578, 0.088, 17.199], [-5.406, 4.555, 17.145], [-7.318, -1.021, 17.177], [-0.612, 2.903, 17.173], [-4.454, 7.32, 17.168], [-6.361, 1.755, 17.16], [-1.876, 1.755, 19.542], [-5.704, 6.237, 19.498], [-7.636, 0.63, 19.511], [-6.695, 3.431, 19.443], [-0.916, 4.535, 19.525], [-2.856, -1.007, 19.553], [-4.769, 1.18, 19.507], [-6.72, -4.333, 19.476], [-2.86, 6.754, 19.559], [-3.796, 4.0, 19.497], [-5.722, -1.557, 19.556], [-1.901, 9.533, 19.508]]}, "structure_relaxed_in_r2scan": {"lattice_angstrom": [[-1.923, 9.993, 0.0], [-7.693, -6.662, 0.0], [-2.767, -0.316, 36.243]], "species": ["Pd", "Pd", "Pd", "Y", "Pd", "Y", "Pd", "Pd", "Pd", "Pd", "Y", "Pd", "Si", "Si", "Pd", "Pd", "Pd", "Pd", "Pd", "Y", "Y", "Y", "Pd", "Pd", "Si", "Si", "Si", "Si", "Pd", "Pd", "Pd", "Si", "Si", "Si", "Si", "Si", "Si", "Si", "Si", "Si", "Si", "Si", "Si", "Si", "Si", "Si", "Si", "Si", "Si", "Si", "Si", "Si", "Si", "Si", "Si", "Si", "Si", "Si", "Si", "Si", "Si", "Si", "Si", "Si", "Si", "Si", "Si", "Si", "Si", "Si", "Si", "Si", "Si", "Si", "Si", "Si", "Si", "Si", "Si", "Si", "Si", "Si", "Si", "Si", "Si", "Si", "Si", "Si", "Si", "Si", "Si", "Si", "Si", "Si", "Si", "Si", "Si", "Si", "Si", "Si", "Si", "Si", "Si", "Si", "Si", "Si", "Si", "Si", "Si", "Si", "Si", "Si", "Si", "Si", "Si", "Pd", "Y", "Si", "Si", "Si", "Si", "Si", "Si", "Si", "Pd", "Pd", "Pd", "Pd", "Y", "Y", "Pd", "Pd", "Pd", "Pd", "Pd", "Y", "Pd", "Pd", "Pd", "Pd", "Pd", "Pd", "Pd", "Y", "Pd", "Pd", "Y", "Y", "Pd", "Pd", "Pd", "Y", "Y", "Y", "Pd", "Pd", "Pd", "Pd", "Pd", "Pd", "Pd", "Pd", "Pd", "Y", "Y", "Y", "Pd", "Pd", "Pd", "Pd", "Pd", "Pd"], "cartesian_positions_angstrom": [[-4.263, 5.516, -14.535], [-2.302, 3.173, -14.481], [-5.216, 2.6, -14.47], [-1.413, 5.932, -14.366], [-7.224, -2.966, -14.339], [-7.063, 4.833, -14.429], [-6.166, -0.106, -14.378], [-4.194, -2.397, -14.382], [-0.427, 1.018, -14.312], [-8.015, 2.06, -14.332], [-3.277, 0.448, -14.354], [-3.323, 8.15, -14.252], [-6.747, -1.514, -12.483], [-1.761, 8.263, -12.396], [-3.952, 3.88, -12.469], [-5.47, -3.522, -12.142], [-4.494, -0.848, -12.101], [-8.446, 3.76, -12.077], [-1.737, -0.166, -11.875], [-1.189, 2.923, -11.894], [-6.286, 1.646, -11.938], [-4.471, 6.764, -11.863], [-8.323, -0.255, -11.22], [-6.055, 4.234, -10.606], [-3.587, 0.588, -10.511], [-3.998, 2.932, -10.356], [-6.186, -4.536, -10.213], [-0.325, 0.574, -10.182], [-6.884, -2.202, -10.016], [-2.77, 4.867, -9.975], [-2.248, 8.127, -9.909], [-7.718, -0.038, -8.606], [-3.841, 6.634, -8.458], [-5.771, 3.298, -8.339], [-3.87, -0.006, -8.251], [-1.98, 3.316, -8.251], [-5.81, -3.354, -8.101], [-1.984, 9.89, -7.989], [-3.799, -2.261, -7.528], [-5.854, 1.067, -7.53], [-3.895, 4.454, -7.464], [-7.696, 4.376, -7.439], [-7.774, -2.184, -7.488], [-1.914, 7.579, -7.45], [-1.987, 1.112, -7.417], [-7.693, -2.221, -5.104], [-1.923, 7.773, -5.104], [-5.77, 1.11, -5.104], [-7.693, 4.442, -5.104], [-1.923, 1.11, -5.104], [-3.846, 4.442, -5.104], [-3.846, -2.221, -5.104], [-5.77, -1.11, -4.318], [-7.693, 2.221, -4.318], [-3.846, 2.221, -4.318], [-5.77, 5.552, -4.318], [-7.693, -4.442, -4.318], [-1.923, 5.552, -4.318], [-1.923, -1.11, -4.318], [-5.77, -1.11, -1.963], [-7.693, 2.221, -1.963], [-3.846, 2.221, -1.963], [-5.77, 5.552, -1.963], [-7.693, -4.442, -1.963], [-1.923, 5.552, -1.963], [-1.923, -1.11, -1.963], [-3.846, 0.0, -1.178], [-5.77, 3.331, -1.178], [-1.923, 3.331, -1.178], [-3.846, 6.662, -1.178], [-5.77, -3.331, -1.178], [-7.693, 0.0, -1.178], [-1.923, 9.993, -1.178], [-3.846, 0.0, 1.178], [-5.77, 3.331, 1.178], [-1.923, 3.331, 1.178], [-3.846, 6.662, 1.178], [-5.77, -3.331, 1.178], [-7.693, 0.0, 1.178], [-1.923, 9.993, 1.178], [-1.923, 1.11, 1.963], [-3.846, 4.442, 1.963], [-7.693, -2.221, 1.963], [-1.923, 7.773, 1.963], [-3.846, -2.221, 1.963], [-5.77, 1.11, 1.963], [-7.693, 4.442, 1.963], [-1.923, 1.11, 4.318], [-3.846, 4.442, 4.318], [-7.693, -2.221, 4.318], [-1.923, 7.773, 4.318], [-3.846, -2.221, 4.318], [-5.77, 1.11, 4.318], [-7.693, 4.442, 4.318], [-7.693, -4.442, 5.104], [-1.923, 5.552, 5.104], [-5.77, -1.11, 5.104], [-7.693, 2.221, 5.104], [-1.923, -1.11, 5.104], [-3.846, 2.221, 5.104], [-5.77, 5.552, 5.104], [-5.703, -1.107, 7.41], [-7.633, -4.31, 7.43], [-3.818, 2.202, 7.407], [-1.93, 5.597, 7.432], [-5.754, 5.514, 7.491], [-7.681, 2.293, 7.551], [-1.915, -1.08, 7.569], [-1.904, 3.342, 8.171], [-7.639, -0.041, 8.189], [-5.698, -3.284, 8.306], [-3.868, 0.02, 8.332], [-5.682, 3.292, 8.338], [-7.735, -6.416, 8.37], [-3.872, 6.612, 8.388], [-1.962, 5.08, 9.964], [-1.764, 8.076, 10.147], [-4.751, 2.548, 10.42], [-2.409, 2.722, 10.428], [-4.897, 0.164, 10.468], [-7.224, -0.432, 10.506], [-5.608, -3.307, 10.651], [-4.11, 6.169, 10.772], [-0.45, 1.007, 10.802], [-3.86, 4.11, 12.128], [-5.746, -1.489, 12.15], [-5.866, 6.251, 12.288], [-6.779, -4.407, 12.307], [-6.77, 3.456, 12.514], [-2.832, -1.023, 12.505], [-7.76, 0.739, 12.519], [-4.713, 1.317, 12.576], [-2.774, 6.825, 12.581], [-1.97, 1.796, 12.563], [-1.925, 9.492, 12.594], [-0.907, 4.533, 12.625], [-4.152, -2.131, 14.748], [-7.034, 5.115, 14.775], [-5.117, 2.908, 14.798], [-6.973, -2.689, 14.791], [-3.17, 0.634, 14.839], [-7.972, 2.328, 14.842], [-2.247, 3.439, 14.841], [-4.157, 5.635, 14.862], [-3.203, 8.429, 14.872], [-1.245, 6.203, 14.874], [-6.052, 0.099, 14.876], [-0.292, 1.22, 14.955], [-8.293, 3.988, 17.168], [-2.547, 5.102, 17.187], [-4.449, -0.469, 17.173], [-3.503, 2.318, 17.189], [-5.406, -3.219, 17.175], [-1.577, 7.86, 17.206], [-1.589, 0.1, 17.21], [-5.421, 4.548, 17.151], [-7.322, -1.018, 17.178], [-0.619, 2.906, 17.172], [-4.462, 7.328, 17.177], [-6.374, 1.76, 17.161], [-1.898, 1.773, 19.552], [-5.698, 6.236, 19.497], [-7.641, 0.629, 19.515], [-6.691, 3.433, 19.442], [-0.915, 4.538, 19.506], [-2.865, -0.997, 19.544], [-4.775, 1.182, 19.516], [-6.721, -4.335, 19.468], [-2.856, 6.764, 19.569], [-3.799, 4.007, 19.511], [-5.717, -1.576, 19.567], [-1.903, 9.53, 19.507]]}}, {"contact_face": "(111)", "contact_strains_percent": [-0.4, -0.4], "area_angstrom2": 115.3, "formula": "Pd75Si125Y25", "electron_barrier_eV": 0.56, "hole_barrier_eV": 0.56, "interface_energy_J_per_m2": 0.43, "rough_electron_barriers_at_the_semiconductors_upper_and_lower_faces_from_the_field_in_its_middle_eV": [0.36, 0.75], "depth_of_the_deepest_atom_whose_bonding_differs_from_the_bulks_angstrom": 3.9, "k_mesh": [4, 4, 1], "largest_force_eV_per_angstrom": 0.082, "relaxation_settled": true, "thickest_mixed_layer_angstrom": 3.4, "contact_atoms": 100, "contact_atoms_over_3.6_angstrom_from_the_semiconductors": 56, "structure_from_the_learned_potential": {"lattice_angstrom": [[11.539, 0.0, 0.0], [-5.77, 9.993, 0.0], [-4.441, 2.217, 36.553]], "species": ["Pd", "Pd", "Pd", "Pd", "Pd", "Pd", "Pd", "Y", "Pd", "Pd", "Y", "Pd", "Y", "Y", "Pd", "Pd", "Si", "Pd", "Pd", "Y", "Si", "Pd", "Y", "Y", "Pd", "Y", "Pd", "Pd", "Si", "Si", "Pd", "Pd", "Pd", "Si", "Si", "Si", "Si", "Si", "Pd", "Pd", "Pd", "Pd", "Pd", "Si", "Si", "Si", "Si", "Si", "Si", "Si", "Si", "Si", "Si", "Si", "Si", "Si", "Si", "Si", "Si", "Si", "Si", "Si", "Si", "Si", "Si", "Si", "Si", "Si", "Si", "Si", "Si", "Si", "Si", "Si", "Si", "Si", "Si", "Si", "Si", "Si", "Si", "Si", "Si", "Si", "Si", "Si", "Si", "Si", "Si", "Si", "Si", "Si", "Si", "Si", "Si", "Si", "Si", "Si", "Si", "Si", "Si", "Si", "Si", "Si", "Si", "Si", "Si", "Si", "Si", "Si", "Si", "Si", "Si", "Si", "Si", "Si", "Si", "Si", "Si", "Si", "Si", "Si", "Si", "Si", "Si", "Si", "Si", "Si", "Si", "Si", "Si", "Si", "Si", "Si", "Si", "Si", "Si", "Si", "Si", "Si", "Si", "Si", "Si", "Si", "Si", "Si", "Si", "Si", "Si", "Si", "Si", "Pd", "Y", "Si", "Si", "Si", "Si", "Si", "Si", "Si", "Si", "Y", "Pd", "Y", "Pd", "Pd", "Y", "Pd", "Pd", "Pd", "Pd", "Pd", "Pd", "Y", "Pd", "Pd", "Pd", "Pd", "Pd", "Pd", "Pd", "Pd", "Pd", "Pd", "Pd", "Pd", "Y", "Pd", "Pd", "Pd", "Y", "Y", "Y", "Pd", "Pd", "Pd", "Pd", "Pd", "Pd", "Pd", "Pd", "Y", "Y", "Y", "Y", "Pd", "Pd", "Pd", "Pd", "Pd", "Pd", "Pd", "Pd", "Pd", "Pd", "Pd", "Pd", "Y", "Y", "Y", "Y", "Pd", "Pd", "Pd", "Pd"], "cartesian_positions_angstrom": [[6.515, 0.698, -14.949], [7.881, 3.133, -14.919], [2.193, 8.136, -14.817], [-0.802, 3.145, -14.782], [-2.156, 5.708, -14.805], [-0.738, 8.099, -14.797], [2.018, 3.054, -14.717], [3.704, 0.59, -14.685], [3.612, 5.747, -14.687], [4.994, 3.174, -14.716], [6.583, 5.668, -14.625], [5.022, 8.138, -14.592], [0.674, 5.662, -14.624], [9.367, 0.624, -14.505], [0.74, 0.659, -14.477], [-3.581, 8.184, -14.434], [2.742, 4.361, -12.923], [0.748, 9.139, -12.772], [-2.431, 4.019, -12.666], [6.586, 2.214, -12.599], [-3.949, 9.707, -12.385], [4.982, 4.838, -12.317], [0.093, 2.525, -12.225], [-1.932, 7.123, -12.249], [3.324, 2.102, -12.203], [3.187, 7.503, -12.206], [6.211, 7.653, -12.07], [8.987, 0.863, -11.405], [1.195, 5.176, -11.29], [5.318, 9.7, -10.966], [-1.175, 9.947, -10.794], [7.665, 5.46, -10.648], [0.438, 7.332, -10.651], [1.282, 9.579, -10.554], [8.779, 3.154, -10.527], [4.785, 3.347, -10.449], [5.407, 6.132, -10.376], [2.37, 3.339, -10.299], [1.638, 0.854, -10.188], [-1.004, 4.885, -10.288], [-3.315, 8.244, -10.14], [6.683, 1.866, -9.808], [3.492, 8.825, -9.452], [-1.989, 9.91, -8.498], [-5.772, 9.963, -8.399], [4.036, 6.644, -8.406], [7.708, 6.563, -8.413], [-0.03, 6.66, -8.402], [9.561, 3.327, -8.273], [5.674, 3.364, -8.14], [7.604, 0.073, -8.118], [1.899, 3.328, -8.05], [1.925, 7.736, -7.546], [-1.941, 7.74, -7.525], [-0.056, 4.478, -7.5], [1.953, 1.06, -7.477], [5.879, 7.76, -7.468], [9.64, 1.104, -7.472], [5.586, 1.09, -7.452], [7.66, 4.429, -7.436], [3.792, 4.513, -7.403], [7.693, 4.442, -5.104], [5.77, 7.773, -5.104], [9.616, 1.11, -5.104], [0.0, 4.442, -5.104], [-1.923, 7.773, -5.104], [1.923, 1.11, -5.104], [3.846, 4.442, -5.104], [1.923, 7.773, -5.104], [5.77, 1.11, -5.104], [-1.923, 5.552, -4.318], [-3.846, 8.883, -4.318], [0.0, 2.221, -4.318], [1.923, 5.552, -4.318], [0.0, 8.883, -4.318], [3.846, 2.221, -4.318], [5.77, 5.552, -4.318], [3.846, 8.883, -4.318], [7.693, 2.221, -4.318], [-1.923, 5.552, -1.963], [-3.846, 8.883, -1.963], [0.0, 2.221, -1.963], [1.923, 5.552, -1.963], [0.0, 8.883, -1.963], [3.846, 2.221, -1.963], [5.77, 5.552, -1.963], [3.846, 8.883, -1.963], [7.693, 2.221, -1.963], [0.0, 6.662, -1.178], [-1.923, 9.993, -1.178], [1.923, 3.331, -1.178], [3.846, 6.662, -1.178], [1.923, 9.993, -1.178], [5.77, 3.331, -1.178], [-3.846, 6.662, -1.178], [0.0, 0.0, -1.178], [-1.923, 3.331, -1.178], [0.0, 6.662, 1.178], [-1.923, 9.993, 1.178], [1.923, 3.331, 1.178], [3.846, 6.662, 1.178], [1.923, 9.993, 1.178], [5.77, 3.331, 1.178], [-3.846, 6.662, 1.178], [5.77, 9.993, 1.178], [-1.923, 3.331, 1.178], [1.923, 7.773, 1.963], [5.77, 1.11, 1.963], [3.846, 4.442, 1.963], [5.77, 7.773, 1.963], [9.616, 1.11, 1.963], [7.693, 4.442, 1.963], [-1.923, 7.773, 1.963], [1.923, 1.11, 1.963], [0.0, 4.442, 1.963], [1.923, 7.773, 4.318], [5.77, 1.11, 4.318], [3.846, 4.442, 4.318], [5.77, 7.773, 4.318], [9.616, 1.11, 4.318], [7.693, 4.442, 4.318], [-1.923, 7.773, 4.318], [1.923, 1.11, 4.318], [0.0, 4.442, 4.318], [3.846, 8.883, 5.104], [7.693, 2.221, 5.104], [5.77, 5.552, 5.104], [-3.846, 8.883, 5.104], [0.0, 2.221, 5.104], [-1.923, 5.552, 5.104], [0.0, 8.883, 5.104], [3.846, 2.221, 5.104], [1.923, 5.552, 5.104], [3.885, 8.868, 7.388], [1.828, 5.596, 7.406], [-0.031, 8.772, 7.414], [3.809, 2.21, 7.469], [-3.788, 8.952, 7.47], [0.092, 2.216, 7.47], [-1.894, 5.581, 7.519], [7.689, 2.225, 7.545], [5.741, 5.571, 7.575], [1.912, 9.918, 8.071], [3.748, 6.686, 8.221], [-5.763, 9.972, 8.248], [1.958, 3.437, 8.298], [3.951, -0.003, 8.296], [-1.799, 3.275, 8.3], [-3.839, 6.794, 8.324], [5.662, 3.281, 8.36], [-0.019, 6.648, 8.501], [8.955, 0.969, 9.934], [7.745, 4.423, 10.038], [1.517, 9.051, 10.263], [2.586, 6.943, 10.246], [5.207, 9.643, 10.491], [-0.98, 9.664, 10.498], [2.054, 4.298, 10.515], [-3.77, 7.482, 10.659], [-1.237, 2.977, 10.668], [5.14, 3.002, 10.731], [-0.745, 6.246, 11.619], [3.451, 8.652, 11.883], [2.034, 1.189, 12.172], [0.516, 3.681, 12.176], [-2.293, 8.639, 12.169], [4.971, 6.166, 12.252], [10.662, 1.182, 12.278], [6.366, 8.657, 12.233], [4.903, 1.201, 12.288], [3.47, 3.693, 12.286], [2.017, 6.085, 12.352], [0.514, 8.737, 12.395], [7.763, 1.293, 12.451], [7.866, 6.098, 12.516], [9.205, 3.818, 12.555], [6.446, 3.77, 12.549], [0.613, 0.372, 14.608], [4.922, 7.863, 14.604], [0.536, 5.379, 14.594], [3.466, 0.367, 14.611], [-0.86, 7.809, 14.618], [2.03, 2.845, 14.611], [9.25, 0.364, 14.673], [3.51, 5.369, 14.669], [6.361, 0.379, 14.747], [2.054, 7.867, 14.706], [6.335, 5.403, 14.786], [-2.247, 5.402, 14.796], [7.813, 2.855, 14.845], [-0.828, 2.858, 14.812], [-3.716, 7.882, 14.782], [4.913, 2.855, 14.833], [3.474, 7.044, 17.04], [6.367, 2.024, 17.166], [-2.287, 7.045, 17.109], [0.6, 2.025, 17.064], [0.581, 7.034, 17.041], [3.471, 2.018, 17.056], [6.363, 7.05, 17.081], [9.248, 2.014, 17.146], [-0.844, 9.512, 17.078], [2.021, 4.545, 17.023], [4.917, 9.527, 17.056], [7.812, 4.536, 17.153], [2.038, 9.535, 17.098], [4.924, 4.534, 17.096], [-3.731, 9.541, 17.048], [-0.848, 4.54, 17.104], [0.608, 8.699, 19.501], [3.521, 3.683, 19.384], [6.378, 8.694, 19.424], [9.262, 3.672, 19.516], [-2.295, 8.681, 19.474], [0.57, 3.715, 19.412], [3.456, 8.724, 19.48], [6.373, 3.668, 19.562], [2.041, 1.183, 19.371], [-0.861, 6.21, 19.454], [7.806, 1.198, 19.56], [4.909, 6.216, 19.372], [4.946, 1.212, 19.505], [2.001, 6.236, 19.42], [10.677, 1.193, 19.487], [7.802, 6.211, 19.5]]}, "structure_relaxed_in_r2scan": {"lattice_angstrom": [[11.539, 0.0, 0.0], [-5.77, 9.993, 0.0], [-4.402, 2.153, 36.561]], "species": ["Pd", "Pd", "Pd", "Pd", "Pd", "Pd", "Pd", "Y", "Pd", "Pd", "Y", "Pd", "Y", "Y", "Pd", "Pd", "Si", "Pd", "Pd", "Y", "Si", "Pd", "Y", "Y", "Pd", "Y", "Pd", "Pd", "Si", "Si", "Pd", "Pd", "Pd", "Si", "Si", "Si", "Si", "Si", "Pd", "Pd", "Pd", "Pd", "Pd", "Si", "Si", "Si", "Si", "Si", "Si", "Si", "Si", "Si", "Si", "Si", "Si", "Si", "Si", "Si", "Si", "Si", "Si", "Si", "Si", "Si", "Si", "Si", "Si", "Si", "Si", "Si", "Si", "Si", "Si", "Si", "Si", "Si", "Si", "Si", "Si", "Si", "Si", "Si", "Si", "Si", "Si", "Si", "Si", "Si", "Si", "Si", "Si", "Si", "Si", "Si", "Si", "Si", "Si", "Si", "Si", "Si", "Si", "Si", "Si", "Si", "Si", "Si", "Si", "Si", "Si", "Si", "Si", "Si", "Si", "Si", "Si", "Si", "Si", "Si", "Si", "Si", "Si", "Si", "Si", "Si", "Si", "Si", "Si", "Si", "Si", "Si", "Si", "Si", "Si", "Si", "Si", "Si", "Si", "Si", "Si", "Si", "Si", "Si", "Si", "Si", "Si", "Si", "Si", "Si", "Si", "Si", "Si", "Pd", "Y", "Si", "Si", "Si", "Si", "Si", "Si", "Si", "Si", "Y", "Pd", "Y", "Pd", "Pd", "Y", "Pd", "Pd", "Pd", "Pd", "Pd", "Pd", "Y", "Pd", "Pd", "Pd", "Pd", "Pd", "Pd", "Pd", "Pd", "Pd", "Pd", "Pd", "Pd", "Y", "Pd", "Pd", "Pd", "Y", "Y", "Y", "Pd", "Pd", "Pd", "Pd", "Pd", "Pd", "Pd", "Pd", "Y", "Y", "Y", "Y", "Pd", "Pd", "Pd", "Pd", "Pd", "Pd", "Pd", "Pd", "Pd", "Pd", "Pd", "Pd", "Y", "Y", "Y", "Y", "Pd", "Pd", "Pd", "Pd"], "cartesian_positions_angstrom": [[6.471, 0.771, -14.929], [7.872, 3.198, -14.894], [2.131, 8.195, -14.852], [-0.84, 3.203, -14.773], [-2.211, 5.755, -14.8], [-0.817, 8.146, -14.798], [1.977, 3.108, -14.719], [3.642, 0.645, -14.685], [3.556, 5.797, -14.729], [4.972, 3.214, -14.702], [6.517, 5.711, -14.664], [4.979, 8.207, -14.644], [0.596, 5.713, -14.68], [9.331, 0.688, -14.614], [0.682, 0.726, -14.527], [-3.642, 8.217, -14.433], [2.704, 4.45, -12.975], [0.667, 9.157, -12.831], [-2.432, 4.118, -12.656], [6.648, 2.318, -12.576], [-4.162, 9.71, -12.496], [4.958, 4.928, -12.336], [0.041, 2.552, -12.2], [-1.959, 7.178, -12.18], [3.514, 2.314, -12.251], [3.168, 7.559, -12.338], [6.146, 7.668, -12.096], [9.022, 0.877, -11.231], [1.218, 5.201, -11.254], [5.323, 9.699, -10.816], [-1.21, 9.928, -10.808], [7.613, 5.479, -10.604], [0.484, 7.369, -10.632], [1.212, 9.643, -10.654], [8.833, 3.199, -10.516], [4.817, 3.45, -10.426], [5.357, 6.197, -10.37], [2.374, 3.357, -10.31], [1.773, 0.906, -10.419], [-1.007, 4.996, -10.332], [-3.438, 8.266, -10.107], [6.708, 1.891, -9.801], [3.277, 8.589, -9.603], [-1.998, 9.872, -8.5], [-5.778, 9.948, -8.374], [4.031, 6.616, -8.347], [7.707, 6.567, -8.38], [-0.059, 6.615, -8.402], [9.576, 3.294, -8.255], [5.677, 3.325, -8.106], [7.651, 0.043, -8.153], [1.888, 3.277, -8.055], [1.892, 7.706, -7.554], [-1.937, 7.719, -7.51], [-0.049, 4.454, -7.478], [1.943, 1.013, -7.473], [5.876, 7.747, -7.448], [9.647, 1.087, -7.458], [5.594, 1.037, -7.483], [7.663, 4.414, -7.445], [3.781, 4.466, -7.404], [7.693, 4.442, -5.104], [5.77, 7.773, -5.104], [9.616, 1.11, -5.104], [0.0, 4.442, -5.104], [-1.923, 7.773, -5.104], [1.923, 1.11, -5.104], [3.846, 4.442, -5.104], [1.923, 7.773, -5.104], [5.77, 1.11, -5.104], [-1.923, 5.552, -4.318], [-3.846, 8.883, -4.318], [0.0, 2.221, -4.318], [1.923, 5.552, -4.318], [0.0, 8.883, -4.318], [3.846, 2.221, -4.318], [5.77, 5.552, -4.318], [3.846, 8.883, -4.318], [7.693, 2.221, -4.318], [-1.923, 5.552, -1.963], [-3.846, 8.883, -1.963], [0.0, 2.221, -1.963], [1.923, 5.552, -1.963], [0.0, 8.883, -1.963], [3.846, 2.221, -1.963], [5.77, 5.552, -1.963], [3.846, 8.883, -1.963], [7.693, 2.221, -1.963], [0.0, 6.662, -1.178], [-1.923, 9.993, -1.178], [1.923, 3.331, -1.178], [3.846, 6.662, -1.178], [1.923, 9.993, -1.178], [5.77, 3.331, -1.178], [-3.846, 6.662, -1.178], [0.0, 0.0, -1.178], [-1.923, 3.331, -1.178], [0.0, 6.662, 1.178], [-1.923, 9.993, 1.178], [1.923, 3.331, 1.178], [3.846, 6.662, 1.178], [1.923, 9.993, 1.178], [5.77, 3.331, 1.178], [-3.846, 6.662, 1.178], [5.77, 9.993, 1.178], [-1.923, 3.331, 1.178], [1.923, 7.773, 1.963], [5.77, 1.11, 1.963], [3.846, 4.442, 1.963], [5.77, 7.773, 1.963], [9.616, 1.11, 1.963], [7.693, 4.442, 1.963], [-1.923, 7.773, 1.963], [1.923, 1.11, 1.963], [0.0, 4.442, 1.963], [1.923, 7.773, 4.318], [5.77, 1.11, 4.318], [3.846, 4.442, 4.318], [5.77, 7.773, 4.318], [9.616, 1.11, 4.318], [7.693, 4.442, 4.318], [-1.923, 7.773, 4.318], [1.923, 1.11, 4.318], [0.0, 4.442, 4.318], [3.846, 8.883, 5.104], [7.693, 2.221, 5.104], [5.77, 5.552, 5.104], [-3.846, 8.883, 5.104], [0.0, 2.221, 5.104], [-1.923, 5.552, 5.104], [0.0, 8.883, 5.104], [3.846, 2.221, 5.104], [1.923, 5.552, 5.104], [3.872, 8.887, 7.394], [1.819, 5.64, 7.405], [-0.018, 8.765, 7.414], [3.817, 2.222, 7.473], [-3.788, 8.968, 7.467], [0.1, 2.231, 7.479], [-1.869, 5.6, 7.511], [7.698, 2.24, 7.524], [5.751, 5.584, 7.571], [1.902, 9.951, 8.09], [3.759, 6.697, 8.224], [-5.771, 9.982, 8.263], [1.967, 3.481, 8.282], [3.97, -0.004, 8.288], [-1.79, 3.294, 8.315], [-3.822, 6.811, 8.33], [5.678, 3.292, 8.359], [-0.03, 6.654, 8.552], [8.977, 0.894, 9.959], [7.761, 4.449, 10.05], [1.505, 9.04, 10.281], [2.684, 7.023, 10.283], [5.225, 9.627, 10.52], [-0.966, 9.617, 10.487], [2.042, 4.313, 10.515], [-3.748, 7.517, 10.685], [-1.217, 2.924, 10.683], [5.171, 2.956, 10.731], [-0.765, 6.217, 11.822], [3.464, 8.642, 11.995], [2.036, 1.16, 12.238], [0.519, 3.643, 12.151], [-2.278, 8.624, 12.164], [4.958, 6.146, 12.341], [10.651, 1.151, 12.313], [6.362, 8.623, 12.248], [4.914, 1.171, 12.26], [3.483, 3.657, 12.237], [2.036, 6.067, 12.31], [0.547, 8.715, 12.419], [7.762, 1.257, 12.497], [7.85, 6.087, 12.501], [9.196, 3.789, 12.53], [6.443, 3.746, 12.533], [0.606, 0.351, 14.628], [4.926, 7.857, 14.634], [0.561, 5.355, 14.573], [3.476, 0.349, 14.613], [-0.855, 7.812, 14.627], [2.039, 2.844, 14.6], [9.258, 0.344, 14.694], [3.491, 5.337, 14.662], [6.347, 0.357, 14.752], [2.051, 7.84, 14.744], [6.347, 5.378, 14.779], [-2.237, 5.385, 14.76], [7.819, 2.854, 14.833], [-0.818, 2.852, 14.831], [-3.707, 7.866, 14.808], [4.914, 2.84, 14.845], [3.478, 7.027, 17.063], [6.371, 2.015, 17.157], [-2.283, 7.027, 17.116], [0.606, 2.013, 17.069], [0.584, 7.016, 17.065], [3.468, 2.007, 17.057], [6.364, 7.032, 17.092], [9.254, 2.009, 17.149], [-0.849, 9.503, 17.09], [2.026, 4.53, 17.039], [4.916, 9.518, 17.078], [7.823, 4.528, 17.154], [2.039, 9.52, 17.109], [4.926, 4.523, 17.098], [-3.731, 9.529, 17.055], [-0.838, 4.53, 17.112], [0.603, 8.684, 19.502], [3.522, 3.673, 19.399], [6.376, 8.686, 19.432], [9.264, 3.67, 19.519], [-2.298, 8.67, 19.475], [0.573, 3.702, 19.436], [3.462, 8.716, 19.494], [6.382, 3.664, 19.545], [2.037, 1.182, 19.376], [-0.853, 6.194, 19.453], [7.809, 1.184, 19.529], [4.913, 6.206, 19.383], [4.945, 1.201, 19.486], [2.006, 6.207, 19.447], [10.675, 1.187, 19.494], [7.809, 6.202, 19.505]]}}, {"contact_face": "(111)", "contact_strains_percent": [1.5, 1.5], "area_angstrom2": 89.7, "formula": "Pd55Si98Y18", "electron_barrier_eV": 0.59, "hole_barrier_eV": 0.52, "interface_energy_J_per_m2": 0.42, "depth_of_the_deepest_atom_whose_bonding_differs_from_the_bulks_angstrom": 6.3, "k_mesh": [4, 4, 1], "largest_force_eV_per_angstrom": 0.078, "relaxation_settled": true, "thickest_mixed_layer_angstrom": 3.2, "contact_atoms": 73, "contact_atoms_over_3.6_angstrom_from_the_semiconductors": 43, "structure_from_the_learned_potential": {"lattice_angstrom": [[-1.923, 9.993, 0.0], [-7.693, -6.662, 0.0], [-3.054, -7.103, 36.119]], "species": ["Y", "Y", "Pd", "Y", "Pd", "Pd", "Pd", "Pd", "Pd", "Pd", "Pd", "Pd", "Pd", "Pd", "Y", "Pd", "Y", "Y", "Pd", "Pd", "Pd", "Pd", "Pd", "Pd", "Si", "Si", "Si", "Si", "Si", "Si", "Si", "Si", "Pd", "Si", "Si", "Si", "Si", "Si", "Si", "Si", "Si", "Si", "Si", "Si", "Si", "Si", "Si", "Si", "Si", "Si", "Si", "Si", "Si", "Si", "Si", "Si", "Si", "Si", "Si", "Si", "Si", "Si", "Si", "Si", "Si", "Si", "Si", "Si", "Si", "Si", "Si", "Si", "Si", "Si", "Si", "Si", "Si", "Si", "Si", "Si", "Si", "Si", "Si", "Si", "Si", "Si", "Si", "Si", "Si", "Si", "Si", "Si", "Si", "Si", "Si", "Si", "Si", "Si", "Si", "Si", "Si", "Si", "Si", "Si", "Si", "Si", "Si", "Si", "Si", "Si", "Si", "Si", "Si", "Si", "Si", "Si", "Si", "Pd", "Si", "Si", "Si", "Pd", "Si", "Si", "Pd", "Y", "Y", "Pd", "Y", "Pd", "Pd", "Pd", "Pd", "Pd", "Si", "Pd", "Pd", "Pd", "Pd", "Pd", "Y", "Pd", "Y", "Pd", "Pd", "Pd", "Y", "Pd", "Pd", "Pd", "Y", "Y", "Y", "Pd", "Pd", "Pd", "Pd", "Pd", "Pd", "Pd", "Pd", "Pd", "Y", "Y", "Y", "Pd", "Pd", "Pd", "Pd", "Pd", "Pd"], "cartesian_positions_angstrom": [[-6.44, -4.464, -14.926], [-4.52, 1.162, -14.906], [-5.484, 6.127, -14.929], [-2.562, 6.696, -14.872], [-5.517, -1.609, -14.886], [-2.575, -1.052, -14.878], [-3.544, 3.919, -14.847], [-8.368, -2.204, -14.83], [-1.62, 1.682, -14.833], [-6.468, 3.326, -14.77], [-7.408, 0.59, -14.749], [-9.312, 2.782, -14.71], [-5.12, -3.212, -12.609], [-4.324, 7.301, -12.591], [-5.157, 4.537, -12.647], [-4.212, -0.549, -12.513], [-7.124, -1.145, -12.543], [-1.376, 0.05, -12.526], [-8.042, -3.865, -12.465], [-3.182, 2.265, -12.431], [-2.312, 4.926, -12.353], [-6.103, 1.59, -12.271], [-7.989, 4.038, -12.152], [-1.578, 7.661, -12.016], [-3.918, -2.197, -10.82], [-6.364, -4.0, -10.792], [-3.186, 6.398, -10.735], [-4.259, 1.016, -10.73], [-1.763, 3.307, -10.681], [-6.552, 3.055, -10.394], [-8.979, 2.785, -10.365], [-7.544, 0.853, -10.357], [-4.158, 3.541, -10.067], [-3.876, -2.208, -8.395], [-5.911, -3.445, -8.509], [-3.918, 0.18, -8.496], [-3.717, 6.634, -8.438], [-1.908, 3.318, -8.321], [-1.916, 9.961, -8.183], [-7.671, 0.034, -8.179], [-5.8, 3.341, -8.142], [-1.955, 1.094, -7.51], [-3.826, 4.477, -7.489], [-7.677, -2.224, -7.508], [-7.719, 4.47, -7.421], [-1.929, 7.761, -7.41], [-5.764, 1.117, -7.397], [-7.693, -2.221, -5.104], [-1.923, 7.773, -5.104], [-5.77, 1.11, -5.104], [-7.693, 4.442, -5.104], [-1.923, 1.11, -5.104], [-3.846, 4.442, -5.104], [-3.846, -2.221, -5.104], [-5.77, -1.11, -4.318], [-7.693, 2.221, -4.318], [-3.846, 2.221, -4.318], [-5.77, 5.552, -4.318], [-7.693, -4.442, -4.318], [-1.923, 5.552, -4.318], [-1.923, -1.11, -4.318], [-5.77, -1.11, -1.963], [-7.693, 2.221, -1.963], [-3.846, 2.221, -1.963], [-5.77, 5.552, -1.963], [-7.693, -4.442, -1.963], [-1.923, 5.552, -1.963], [-1.923, -1.11, -1.963], [-3.846, 0.0, -1.178], [-5.77, 3.331, -1.178], [-1.923, 3.331, -1.178], [-3.846, 6.662, -1.178], [-5.77, -3.331, -1.178], [-7.693, 0.0, -1.178], [-1.923, 9.993, -1.178], [-3.846, 0.0, 1.178], [-5.77, 3.331, 1.178], [-1.923, 3.331, 1.178], [-3.846, 6.662, 1.178], [-5.77, -3.331, 1.178], [-7.693, 0.0, 1.178], [-1.923, 9.993, 1.178], [-1.923, 1.11, 1.963], [-3.846, 4.442, 1.963], [-7.693, -2.221, 1.963], [-1.923, 7.773, 1.963], [-3.846, -2.221, 1.963], [-5.77, 1.11, 1.963], [-7.693, 4.442, 1.963], [-1.923, 1.11, 4.318], [-3.846, 4.442, 4.318], [-7.693, -2.221, 4.318], [-1.923, 7.773, 4.318], [-3.846, -2.221, 4.318], [-5.77, 1.11, 4.318], [-7.693, 4.442, 4.318], [-7.693, -4.442, 5.104], [-1.923, 5.552, 5.104], [-5.77, -1.11, 5.104], [-7.693, 2.221, 5.104], [-1.923, -1.11, 5.104], [-3.846, 2.221, 5.104], [-5.77, 5.552, 5.104], [-7.664, -4.495, 7.407], [-7.773, 2.255, 7.418], [-5.744, -1.158, 7.418], [-1.887, 5.591, 7.46], [-5.814, 5.609, 7.499], [-1.956, -1.142, 7.525], [-3.84, 2.073, 7.568], [-5.812, 3.328, 8.073], [-7.631, 0.052, 8.134], [-1.694, 3.441, 8.348], [-0.054, 0.012, 8.317], [-3.833, 6.598, 8.368], [-5.875, -3.318, 8.372], [-3.892, -0.155, 8.496], [-3.712, 3.566, 9.563], [-7.744, -2.951, 10.102], [-6.602, -0.038, 10.201], [-6.26, 3.013, 10.307], [-3.852, 8.251, 10.445], [-0.253, 0.211, 10.671], [-3.762, 5.843, 10.751], [-4.438, -0.656, 10.809], [-4.933, -3.566, 11.636], [-3.034, 1.628, 11.706], [-2.066, 4.499, 11.766], [-9.09, 0.8, 11.93], [-7.104, -1.531, 11.91], [-7.851, 3.549, 11.932], [-7.875, -4.369, 11.92], [-6.126, 1.389, 11.985], [-4.996, 4.129, 11.923], [-2.662, -1.451, 12.673], [-1.812, 2.901, 14.164], [-4.648, 2.358, 14.182], [-6.569, -3.196, 14.171], [-8.557, -0.92, 14.21], [-6.606, 4.637, 14.198], [-5.589, -0.438, 14.229], [-7.658, 1.785, 14.275], [-3.684, 5.158, 14.237], [-3.812, -2.735, 14.309], [-2.774, 0.28, 14.321], [-2.812, 7.932, 14.329], [-7.592, -5.983, 14.317], [-5.342, -2.066, 16.593], [-3.405, 3.466, 16.56], [-9.193, 2.381, 16.623], [-8.213, -2.631, 16.541], [-6.288, 2.923, 16.545], [-2.474, -1.514, 16.666], [-4.391, 0.704, 16.602], [-2.455, 6.24, 16.596], [-6.287, -4.838, 16.575], [-7.24, 0.136, 16.568], [-5.309, 5.672, 16.607], [-1.48, 1.279, 16.624], [-7.901, -4.271, 18.938], [-5.966, 1.262, 18.939], [-4.051, 6.794, 18.936], [-3.1, 1.812, 18.951], [-8.851, 0.703, 18.906], [-5.007, -3.75, 18.916], [-6.927, -1.522, 18.917], [-5.021, 3.996, 18.934], [-1.179, -0.388, 18.951], [-2.121, 4.557, 18.91], [-7.884, 3.487, 18.918], [-4.048, -0.96, 18.967]]}, "structure_relaxed_in_r2scan": {"lattice_angstrom": [[-1.923, 9.993, 0.0], [-7.693, -6.662, 0.0], [-3.058, -7.098, 36.117]], "species": ["Y", "Y", "Pd", "Y", "Pd", "Pd", "Pd", "Pd", "Pd", "Pd", "Pd", "Pd", "Pd", "Pd", "Y", "Pd", "Y", "Y", "Pd", "Pd", "Pd", "Pd", "Pd", "Pd", "Si", "Si", "Si", "Si", "Si", "Si", "Si", "Si", "Pd", "Si", "Si", "Si", "Si", "Si", "Si", "Si", "Si", "Si", "Si", "Si", "Si", "Si", "Si", "Si", "Si", "Si", "Si", "Si", "Si", "Si", "Si", "Si", "Si", "Si", "Si", "Si", "Si", "Si", "Si", "Si", "Si", "Si", "Si", "Si", "Si", "Si", "Si", "Si", "Si", "Si", "Si", "Si", "Si", "Si", "Si", "Si", "Si", "Si", "Si", "Si", "Si", "Si", "Si", "Si", "Si", "Si", "Si", "Si", "Si", "Si", "Si", "Si", "Si", "Si", "Si", "Si", "Si", "Si", "Si", "Si", "Si", "Si", "Si", "Si", "Si", "Si", "Si", "Si", "Si", "Si", "Si", "Si", "Si", "Pd", "Si", "Si", "Si", "Pd", "Si", "Si", "Pd", "Y", "Y", "Pd", "Y", "Pd", "Pd", "Pd", "Pd", "Pd", "Si", "Pd", "Pd", "Pd", "Pd", "Pd", "Y", "Pd", "Y", "Pd", "Pd", "Pd", "Y", "Pd", "Pd", "Pd", "Y", "Y", "Y", "Pd", "Pd", "Pd", "Pd", "Pd", "Pd", "Pd", "Pd", "Pd", "Y", "Y", "Y", "Pd", "Pd", "Pd", "Pd", "Pd", "Pd"], "cartesian_positions_angstrom": [[-6.451, -4.46, -14.943], [-4.533, 1.164, -14.916], [-5.49, 6.132, -14.91], [-2.559, 6.699, -14.916], [-5.507, -1.619, -14.862], [-2.593, -1.06, -14.866], [-3.547, 3.919, -14.836], [-8.379, -2.207, -14.815], [-1.64, 1.7, -14.817], [-6.48, 3.329, -14.756], [-7.408, 0.604, -14.738], [-9.318, 2.788, -14.711], [-5.122, -3.226, -12.585], [-4.287, 7.285, -12.617], [-5.151, 4.543, -12.632], [-4.21, -0.577, -12.485], [-7.114, -1.147, -12.555], [-1.401, 0.057, -12.542], [-8.056, -3.861, -12.441], [-3.2, 2.275, -12.424], [-2.298, 4.95, -12.362], [-6.088, 1.584, -12.241], [-7.995, 4.037, -12.131], [-1.526, 7.718, -12.078], [-3.844, -2.262, -10.825], [-6.392, -3.985, -10.789], [-3.141, 6.439, -10.757], [-4.23, 1.006, -10.726], [-1.797, 3.32, -10.673], [-6.556, 3.061, -10.398], [-9.016, 2.791, -10.368], [-7.559, 0.857, -10.364], [-4.176, 3.506, -10.049], [-3.871, -2.212, -8.371], [-5.912, -3.445, -8.49], [-3.916, 0.173, -8.483], [-3.71, 6.637, -8.45], [-1.901, 3.325, -8.32], [-1.927, 9.962, -8.177], [-7.671, 0.025, -8.182], [-5.81, 3.336, -8.143], [-1.956, 1.109, -7.505], [-3.819, 4.477, -7.496], [-7.681, -2.23, -7.496], [-7.724, 4.465, -7.419], [-1.923, 7.759, -7.411], [-5.765, 1.113, -7.399], [-7.693, -2.221, -5.104], [-1.923, 7.773, -5.104], [-5.77, 1.11, -5.104], [-7.693, 4.442, -5.104], [-1.923, 1.11, -5.104], [-3.846, 4.442, -5.104], [-3.846, -2.221, -5.104], [-5.77, -1.11, -4.318], [-7.693, 2.221, -4.318], [-3.846, 2.221, -4.318], [-5.77, 5.552, -4.318], [-7.693, -4.442, -4.318], [-1.923, 5.552, -4.318], [-1.923, -1.11, -4.318], [-5.77, -1.11, -1.963], [-7.693, 2.221, -1.963], [-3.846, 2.221, -1.963], [-5.77, 5.552, -1.963], [-7.693, -4.442, -1.963], [-1.923, 5.552, -1.963], [-1.923, -1.11, -1.963], [-3.846, 0.0, -1.178], [-5.77, 3.331, -1.178], [-1.923, 3.331, -1.178], [-3.846, 6.662, -1.178], [-5.77, -3.331, -1.178], [-7.693, 0.0, -1.178], [-1.923, 9.993, -1.178], [-3.846, 0.0, 1.178], [-5.77, 3.331, 1.178], [-1.923, 3.331, 1.178], [-3.846, 6.662, 1.178], [-5.77, -3.331, 1.178], [-7.693, 0.0, 1.178], [-1.923, 9.993, 1.178], [-1.923, 1.11, 1.963], [-3.846, 4.442, 1.963], [-7.693, -2.221, 1.963], [-1.923, 7.773, 1.963], [-3.846, -2.221, 1.963], [-5.77, 1.11, 1.963], [-7.693, 4.442, 1.963], [-1.923, 1.11, 4.318], [-3.846, 4.442, 4.318], [-7.693, -2.221, 4.318], [-1.923, 7.773, 4.318], [-3.846, -2.221, 4.318], [-5.77, 1.11, 4.318], [-7.693, 4.442, 4.318], [-7.693, -4.442, 5.104], [-1.923, 5.552, 5.104], [-5.77, -1.11, 5.104], [-7.693, 2.221, 5.104], [-1.923, -1.11, 5.104], [-3.846, 2.221, 5.104], [-5.77, 5.552, 5.104], [-7.667, -4.506, 7.386], [-7.77, 2.252, 7.417], [-5.743, -1.167, 7.412], [-1.86, 5.591, 7.472], [-5.783, 5.606, 7.507], [-1.955, -1.139, 7.528], [-3.857, 2.061, 7.567], [-5.818, 3.324, 8.074], [-7.609, 0.057, 8.142], [-1.611, 3.466, 8.405], [-0.047, 0.016, 8.302], [-3.798, 6.602, 8.377], [-5.858, -3.348, 8.318], [-3.897, -0.159, 8.48], [-3.684, 3.546, 9.508], [-7.59, -2.961, 10.073], [-6.633, -0.024, 10.256], [-6.301, 3.045, 10.32], [-3.861, 8.246, 10.463], [-0.24, 0.254, 10.646], [-3.782, 5.852, 10.753], [-4.439, -0.664, 10.804], [-4.958, -3.604, 11.707], [-3.037, 1.648, 11.698], [-2.107, 4.526, 11.789], [-9.087, 0.828, 11.961], [-7.123, -1.549, 11.918], [-7.864, 3.563, 11.94], [-7.92, -4.343, 11.908], [-6.109, 1.42, 11.995], [-4.974, 4.128, 11.9], [-2.697, -1.443, 12.671], [-1.805, 2.905, 14.163], [-4.654, 2.37, 14.181], [-6.586, -3.189, 14.172], [-8.565, -0.919, 14.214], [-6.592, 4.621, 14.187], [-5.639, -0.413, 14.279], [-7.664, 1.808, 14.274], [-3.688, 5.141, 14.274], [-3.816, -2.716, 14.294], [-2.788, 0.274, 14.289], [-2.85, 7.952, 14.299], [-7.583, -5.949, 14.35], [-5.349, -2.066, 16.592], [-3.408, 3.463, 16.57], [-9.202, 2.372, 16.612], [-8.222, -2.628, 16.565], [-6.297, 2.926, 16.573], [-2.476, -1.51, 16.672], [-4.394, 0.706, 16.603], [-2.459, 6.254, 16.588], [-6.281, -4.832, 16.576], [-7.264, 0.144, 16.577], [-5.32, 5.681, 16.602], [-1.498, 1.276, 16.619], [-7.914, -4.265, 18.936], [-5.979, 1.277, 18.934], [-4.063, 6.806, 18.94], [-3.109, 1.819, 18.949], [-8.863, 0.705, 18.901], [-5.024, -3.738, 18.911], [-6.937, -1.518, 18.913], [-5.038, 4.007, 18.936], [-1.188, -0.393, 18.953], [-2.132, 4.571, 18.908], [-7.902, 3.49, 18.92], [-4.05, -0.958, 18.958]]}}], "notes_on_the_results": {"notes": ["in all of its cells the two crystals have mixed, so the interface isn't abrupt: the barrier there is that of the mixed layer found, and not of the contact's own crystal and face, and the interface energy includes the heat of that reaction, as far as this thin cell and short search let it go", "the search could add or remove atoms at the chemical potentials given, as if from a reservoir, and the interface energy includes what that gained; had the two crystals been their only source, with pure elements left over, the same cells would give 0.43 J/m², or less if those elements reacted in turn"]}, "run_times": ["structure search with the learned potential PET-MAD, 3 runs (171 to 225 atoms): 955 to 1,004 s each on 16 vCPUs (AMD EPYC, Intel Xeon).", "r²SCAN relaxation in our DFT code, 3 runs (171 to 225 atoms): 205 to 504 s each on 16 vCPUs (AMD EPYC).", "r²SCAN single point in our DFT code (172 atoms): 1,878 s on 16 vCPUs (Intel Xeon).", "r²SCAN single point in our DFT code (225 atoms): 304 s on 60 vCPUs (AMD EPYC).", "r²SCAN single point in our DFT code (171 atoms): 302 s on 16 vCPUs (AMD EPYC)."]}